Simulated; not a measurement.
{"formula": "Nd3AlC", "space_group": "Pm-3m", "property": "plasma frequency and Fermi velocity", "method": {"name": "r²SCAN", "program": "Our DFT code and BoltzTraP2 26.3.1", "known_error": "In our tests on 28 metals, its plasma frequencies missed the measured ones by 13% in the median and were mostly too high, most of all in the magnets Fe and FeSn, at 1.7 and 2.6 times the measured."}, "notes": ["BoltzTraP2 interpolated the bands from 2470 irreducible k-points. The sums over the Fermi surface are at 300 K, without spin–orbit coupling. The plasma frequency is Drude's, unscreened. All electrons are taken to have one mean free path λ, which isn't calculated. Correlations that make electrons heavier are left out.", "The remaining notes are on the crystal's structure and ground state.", "Nd is calculated as trivalent, with its 4f electrons held in the core, so their moment and levels are left out. Its PAW file is pslibrary's, regenerated with an added f projector that was set by agreement with VASP."], "structure": {"cell": {"a": 5.101}, "sites": [["Nd", "3c", 0, 0.5, 0.5], ["Al", "1a", 0, 0, 0], ["C", "1b", 0.5, 0.5, 0.5]], "relaxed_in": "r²SCAN", "starting_structure": "a calculated one from the Materials Project"}, "values": {"plasma_frequency_eV": 1.75, "rms_fermi_velocity_1e5_m_per_s": 3.03, "resistivity_times_mean_free_path_1e-16_ohm_m2": 51.2}, "ground_state": {"method": "r²SCAN", "program": "our DFT code", "energy_above_hull_meV_per_atom": 9, "magnetic_order_without_4f_moments": "none"}, "notes_on_the_results": {"notes": ["On their own k-mesh, these sums have 0.34 states per eV and atom at the Fermi level."]}, "run_times": {"this_property": ["Our DFT code, r²SCAN single point with band energies, 8 runs (5 atoms, 500 k-points): from 8 s (bands at 35 k-points) to 25 s (bands at 320 k-points) on 4 vCPUs (AMD EPYC), summing to 2.2 min.", "Our DFT code, r²SCAN single point with band energies, 3 runs (5 atoms, 500 k-points): from 7 s (bands at 385 k-points) to 24 s (bands at 2,470 k-points) on 16 vCPUs (AMD EPYC), summing to 40 s.", "BoltzTraP2, band interpolation and Boltzmann transport, 6 runs (5 atoms, 6 bands): from 3 s (35 irreducible k-points) to 91 s (2,470 irreducible k-points) on 4 vCPUs (AMD EPYC), summing to 2.0 min.", "Together these used 28 vCPU-minutes."]}}